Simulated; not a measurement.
{"material": "amorphous Ga₀.₉Nb₀.₁O₁.₆ on Si", "family": "amorphous insulators on silicon, germanium and other cubic channels", "design": {"channel": "Si", "host": "Ga", "guest": "Nb", "share": 0.1, "nitrogen": 0}, "what": "one periodic stack of amorphous Ga₀.₉Nb₀.₁O₁.₆ and Si(001), with two interfaces", "formula": "Ga45Nb5O96Si88", "method": "A stack is periodic, with two abrupt interfaces on Si(001), and has no native oxide, interlayer, hydrogen or fixed charge. The insulator has just enough extra anions to take the electrons of the faces' cut bonds. The insulator was melted and quenched between the faces by the learned potential PET-MAD, with every mass set to 25 u, under restraints that keep the channel whole, its back bonds free of anions, the anions apart and the film unpolarised. Then r²SCAN relaxed it for up to about eight steps at one k-point, with the channel's inner planes held, and lined up the two sides by the potentials at their atoms. The insulator's edges are medians over 6 cells of the glass alone, which PET-MAD quenched and r²SCAN relaxed. They are from PBE0 with 1/ε∞ of exact exchange, in one snapshot of PET-MAD's zero-point and 300 K vibrations. The channel's edges are HSE06's at r²SCAN's lattice, with the valence edge raised as spin–orbit coupling raises r²SCAN's. The code is our DFT code, but for the channel's lattice and spin–orbit shift and the glass's ε∞, which are VASP's.", "check_against_measurements": {"summary": "This method failed its check, against internal photoemission from one group on 12 channels and photoemission from seven groups on silicon. Between channels, a change in the insulator's conduction edge over the channel's valence edge was 0.68 eV off (root mean square), where 0.5 was allowed and predicting no change gives 0.70. A change of insulator was 0.69 eV off for electrons, against 0.64, and 0.87 for holes, against 0.92. Without silica, both were about twice as far off as predicting no change. Against internal photoemission, the conduction edges of insulators other than silica lay 0.5 eV too low on silicon, on average, and 0.5 eV too high on germanium. Barriers for holes were 0.7 eV too high on average, and Al₂O₃'s and HfO₂'s on silicon 0.9 to 2.3 eV too high. Nine of the alloy channels weren't compared, SiGe among them. The channel's gap, which the barrier for electrons subtracts, is unchecked, as are the density, the permittivity and the bonds.", "properties": {}}, "caveats": ["The potential feels no long-range field, and it sets where the ions near the interface end up, and so the interface's dipole. Melting eight pairs again in r²SCAN moved their mean barriers by up to 0.7 eV, and the standard errors leave that out.", "A stack has a gap if r²SCAN gives it over 0.3 eV at its one k-point. The others are averaged in, and the mean is unsound if they are the majority.", "By our own rule, a cell is partly crystallised if its cations' strongest Bragg peak is over half a perfect crystal's. Glassy ones have 0.15 to 0.4 of it, and some lie between.", "The hybrid's gaps of these glasses can miss those of real films by about 2 eV either way. Silica's is 9.9 eV against a measured 8.9 (Afanas'ev and Stesmans, 2000)."], "this_stack": {"electron_barrier_ev": null, "hole_barrier_ev": null, "r2scan_gap_at_one_k_point_ev": 0.028}, "mean_of_all_stacks": {"electron_barrier_ev": null, "hole_barrier_ev": null, "percent_with_a_gap": 10.0}, "partly_crystallised": false, "strongest_bragg_peak_of_the_cations": 0.175, "mean_atom_of_the_channel_faces": {"bonds_to_insulator_anions": 2.0, "bonds_to_insulator_cations": 0.0, "bonds_along_the_face": 0.0, "share_with_under_four_bonds": 0.0}, "largest_force_left_ev_angstrom": 0.111, "quench_ps": 15.3, "structure_from_learned_potential": {"lattice_angstrom": [[10.88, 0.0, 0.0], [0.0, 10.88, 0.0], [0.0, 0.0, 32.382]], "sites_fractional": [["Si", 0.9754, 0.9733, 0.4326], ["Si", 0.2797, 0.2572, 0.42], ["Si", 0.0213, 0.5204, 0.4217], ["Si", 0.2328, 0.7208, 0.4193], ["Si", 0.5249, 0.0175, 0.4208], ["Si", 0.7232, 0.2327, 0.4203], ["Si", 0.4735, 0.4754, 0.4222], ["Si", 0.7727, 0.762, 0.4192], ["Si", 0.1272, 0.3692, 0.3814], ["Si", 0.3831, 0.1207, 0.3765], ["Si", 0.1235, 0.8771, 0.3837], ["Si", 0.3726, 0.6163, 0.377], ["Si", 0.621, 0.376, 0.3783], ["Si", 0.878, 0.1222, 0.3841], ["Si", 0.6273, 0.8711, 0.3789], ["Si", 0.8812, 0.6236, 0.3772], ["Si", 0.9991, 0.2471, 0.339], ["Si", 0.2477, 0.9979, 0.338], ["Si", 0.0034, 0.7545, 0.3368], ["Si", 0.246, 0.494, 0.3359], ["Si", 0.5012, 0.2508, 0.3349], ["Si", 0.753, 0.0006, 0.3378], ["Si", 0.499, 0.748, 0.3371], ["Si", 0.7499, 0.5, 0.3369], ["Si", 0.125, 0.125, 0.294], ["Si", 0.375, 0.375, 0.294], ["Si", 0.125, 0.625, 0.294], ["Si", 0.375, 0.875, 0.294], ["Si", 0.625, 0.125, 0.294], ["Si", 0.875, 0.375, 0.294], ["Si", 0.625, 0.625, 0.294], ["Si", 0.875, 0.875, 0.294], ["Si", 0.0, 0.0, 0.252], ["Si", 0.25, 0.25, 0.252], ["Si", 0.0, 0.5, 0.252], ["Si", 0.25, 0.75, 0.252], ["Si", 0.5, 0.0, 0.252], ["Si", 0.75, 0.25, 0.252], ["Si", 0.5, 0.5, 0.252], ["Si", 0.75, 0.75, 0.252], ["Si", 0.125, 0.375, 0.21], ["Si", 0.375, 0.125, 0.21], ["Si", 0.125, 0.875, 0.21], ["Si", 0.375, 0.625, 0.21], ["Si", 0.625, 0.375, 0.21], ["Si", 0.875, 0.125, 0.21], ["Si", 0.625, 0.875, 0.21], ["Si", 0.875, 0.625, 0.21], ["Si", 0.0, 0.25, 0.168], ["Si", 0.25, 0.0, 0.168], ["Si", 0.0, 0.75, 0.168], ["Si", 0.25, 0.5, 0.168], ["Si", 0.5, 0.25, 0.168], ["Si", 0.75, 0.0, 0.168], ["Si", 0.5, 0.75, 0.168], ["Si", 0.75, 0.5, 0.168], ["Si", 0.125, 0.125, 0.126], ["Si", 0.375, 0.375, 0.126], ["Si", 0.125, 0.625, 0.126], ["Si", 0.375, 0.875, 0.126], ["Si", 0.625, 0.125, 0.126], ["Si", 0.875, 0.375, 0.126], ["Si", 0.625, 0.625, 0.126], ["Si", 0.875, 0.875, 0.126], ["Si", 0.9981, 0.0004, 0.0832], ["Si", 0.2442, 0.2596, 0.0841], ["Si", 0.9928, 0.5037, 0.0828], ["Si", 0.2492, 0.7539, 0.0834], ["Si", 0.4964, 0.0004, 0.0835], ["Si", 0.7521, 0.2528, 0.083], ["Si", 0.4989, 0.4997, 0.0833], ["Si", 0.7458, 0.7551, 0.0825], ["Si", 0.1147, 0.3788, 0.04], ["Si", 0.3763, 0.1391, 0.0447], ["Si", 0.1252, 0.8797, 0.0404], ["Si", 0.3716, 0.6254, 0.0419], ["Si", 0.6308, 0.3821, 0.0407], ["Si", 0.8753, 0.1259, 0.0403], ["Si", 0.6126, 0.8716, 0.039], ["Si", 0.8735, 0.6349, 0.0396], ["Si", 0.0234, 0.2246, 0.9959], ["Si", 0.2408, 0.0289, 0.0038], ["Si", 0.0142, 0.7439, 0.9957], ["Si", 0.2178, 0.5313, 0.0014], ["Si", 0.5206, 0.239, 0.0005], ["Si", 0.7199, 0.0238, 0.0021], ["Si", 0.511, 0.7178, 0.9943], ["Si", 0.7359, 0.525, 0.9968], ["O", 0.1757, 0.578, 0.7224], ["O", 0.1106, 0.01, 0.8127], ["O", 0.6195, 0.1303, 0.9917], ["Ga", 0.5126, 0.0561, 0.7808], ["Ga", 0.4593, 0.7262, 0.5727], ["O", 0.7384, 0.0903, 0.6579], ["O", 0.1145, 0.4762, 0.5492], ["O", 0.5337, 0.7543, 0.5216], ["O", 0.5498, 0.4174, 0.5787], ["Ga", 0.4016, 0.8481, 0.493], ["O", 0.5494, 0.6437, 0.6122], ["O", 0.7598, 0.2957, 0.4633], ["O", 0.3377, 0.7345, 0.6796], ["O", 0.2748, 0.4701, 0.9612], ["O", 0.7963, 0.413, 0.7584], ["O", 0.1952, 0.382, 0.6728], ["O", 0.4947, 0.9429, 0.6879], ["Ga", 0.6022, 0.9537, 0.8709], ["Ga", 0.3283, 0.5036, 0.8535], ["O", 0.3056, 0.5485, 0.6129], ["Ga", 0.8343, 0.7804, 0.7463], ["Ga", 0.5441, 0.5677, 0.7207], ["O", 0.7562, 0.2412, 0.8052], ["O", 0.5833, 0.9321, 0.8125], ["O", 0.7555, 0.7393, 0.7963], ["O", 0.0492, 0.2513, 0.8521], ["Ga", 0.8214, 0.9663, 0.6259], ["O", 0.667, 0.3086, 0.6978], ["Nb", 0.6569, 0.3003, 0.7552], ["Ga", 0.3914, 0.4031, 0.9305], ["Ga", 0.1092, 0.1627, 0.7809], ["Ga", 0.5826, 0.7649, 0.799], ["O", 0.2707, 0.6511, 0.8737], ["Ga", 0.7163, 0.4682, 0.5798], ["O", 0.1328, 0.1232, 0.9877], ["Ga", 0.6371, 0.2432, 0.8481], ["Ga", 0.4226, 0.7167, 0.8953], ["O", 0.9429, 0.5092, 0.8185], ["O", 0.0084, 0.2867, 0.7708], ["O", 0.4754, 0.9707, 0.4648], ["O", 0.5439, 0.4323, 0.7565], ["O", 0.034, 0.5538, 0.9043], ["O", 0.8698, 0.868, 0.4337], ["Ga", 0.6145, 0.5441, 0.8689], ["Ga", 0.5035, 0.9407, 0.6304], ["Ga", 0.0851, 0.7221, 0.7302], ["O", 0.7954, 0.5704, 0.6137], ["Ga", 0.8269, 0.7393, 0.8499], ["O", 0.7277, 0.695, 0.4603], ["O", 0.979, 0.267, 0.9505], ["O", 0.6899, 0.5979, 0.6926], ["O", 0.4639, 0.5335, 0.8993], ["Ga", 0.0218, 0.7351, 0.6327], ["O", 0.122, 0.6403, 0.9865], ["O", 0.8945, 0.3171, 0.5359], ["Ga", 0.0107, 0.0379, 0.5359], ["Ga", 0.3938, 0.8323, 0.7237], ["O", 0.4786, 0.2884, 0.9556], ["O", 0.0466, 0.2757, 0.6102], ["O", 0.635, 0.194, 0.541], ["Ga", 0.8335, 0.4153, 0.4917], ["Nb", 0.5046, 0.2318, 0.5756], ["O", 0.332, 0.471, 0.8002], ["O", 0.3089, 0.7092, 0.5454], ["O", 0.2205, 0.0812, 0.8856], ["O", 0.4281, 0.3139, 0.6325], ["O", 0.7452, 0.8617, 0.8818], ["O", 0.8496, 0.3385, 0.8775], ["O", 0.7649, 0.9731, 0.9587], ["Ga", 0.8816, 0.492, 0.9072], ["Ga", 0.2109, 0.9468, 0.7723], ["O", 0.5067, 0.7178, 0.7494], ["O", 0.6213, 0.1148, 0.8805], ["O", 0.4276, 0.5072, 0.6824], ["O", 0.0803, 0.5743, 0.645], ["O", 0.3066, 0.3546, 0.8822], ["Ga", 0.866, 0.9072, 0.922], ["O", 0.9724, 0.0418, 0.6569], ["O", 0.371, 0.2549, 0.7271], ["O", 0.8975, 0.3811, 0.677], ["Ga", 0.7127, 0.7049, 0.634], ["O", 0.2319, 0.7955, 0.7522], ["O", 0.239, 0.1762, 0.4592], ["O", 0.8707, 0.0568, 0.5728], ["O", 0.7278, 0.5146, 0.5237], ["O", 0.1262, 0.6228, 0.4336], ["O", 0.9854, 0.8628, 0.7497], ["O", 0.7715, 0.6, 0.8786], ["Ga", 0.4653, 0.4912, 0.6226], ["O", 0.3697, 0.2158, 0.5432], ["O", 0.8696, 0.8013, 0.6304], ["Nb", 0.3165, 0.262, 0.6734], ["Ga", 0.219, 0.2284, 0.8594], ["Ga", 0.0928, 0.1088, 0.6225], ["Ga", 0.6205, 0.6255, 0.4944], ["Ga", 0.952, 0.2114, 0.8989], ["O", 0.3059, 0.763, 0.4593], ["O", 0.6596, 0.8725, 0.6223], ["O", 0.4444, 0.8923, 0.8854], ["O", 0.3802, 0.9696, 0.7625], ["O", 0.0905, 0.8128, 0.6787], ["O", 0.3868, 0.8611, 0.6002], ["O", 0.1092, 0.9866, 0.5823], ["O", 0.5956, 0.3997, 0.8456], ["Ga", 0.3097, 0.9601, 0.9126], ["Ga", 0.7772, 0.2604, 0.6589], ["O", 0.1764, 0.8549, 0.8998], ["O", 0.1139, 0.1769, 0.5336], ["O", 0.3259, 0.9817, 0.9666], ["O", 0.9528, 0.0382, 0.8956], ["O", 0.6301, 0.1099, 0.743], ["Ga", 0.0837, 0.963, 0.8674], ["Ga", 0.8297, 0.5084, 0.7111], ["O", 0.5074, 0.0969, 0.6098], ["O", 0.2588, 0.2136, 0.8034], ["O", 0.514, 0.2201, 0.7988], ["O", 0.4448, 0.7451, 0.9509], ["O", 0.7536, 0.3054, 0.6051], ["O", 0.7498, 0.8706, 0.7101], ["Ga", 0.3786, 0.3238, 0.7811], ["Ga", 0.7911, 0.2026, 0.5602], ["Ga", 0.1037, 0.6973, 0.8911], ["O", 0.3754, 0.3662, 0.4341], ["O", 0.9624, 0.4756, 0.4647], ["Ga", 0.0593, 0.3254, 0.5528], ["O", 0.9616, 0.7948, 0.9514], ["O", 0.5379, 0.6861, 0.8471], ["O", 0.9231, 0.643, 0.7264], ["O", 0.7988, 0.4719, 0.9558], ["Ga", 0.1998, 0.5993, 0.5697], ["O", 0.0059, 0.9995, 0.4816], ["Ga", 0.0392, 0.4085, 0.6474], ["Ga", 0.2344, 0.8665, 0.57], ["Nb", 0.2611, 0.5865, 0.6742], ["O", 0.6258, 0.1238, 0.4319], ["Ga", 0.0299, 0.9602, 0.703], ["O", 0.1364, 0.0609, 0.7341], ["Ga", 0.2658, 0.1224, 0.5104], ["Nb", 0.9109, 0.3541, 0.814], ["O", 0.5168, 0.5296, 0.4659], ["O", 0.292, 0.9555, 0.5233], ["Ga", 0.6556, 0.0018, 0.7005], ["O", 0.9835, 0.796, 0.8611], ["O", 0.2373, 0.1252, 0.6524], ["O", 0.117, 0.7442, 0.5861], ["O", 0.6238, 0.6208, 0.9845]]}, "structure_after_r2scan": {"lattice_angstrom": [[10.88, 0.0, 0.0], [0.0, 10.88, 0.0], [0.0, 0.0, 32.382]], "sites_fractional": [["Si", 0.9785, 0.9707, 0.4312], ["Si", 0.2823, 0.2557, 0.4199], ["Si", 0.0227, 0.5195, 0.4215], ["Si", 0.2355, 0.7187, 0.419], ["Si", 0.5264, 0.0164, 0.4201], ["Si", 0.7255, 0.2309, 0.4198], ["Si", 0.4757, 0.4741, 0.4217], ["Si", 0.7747, 0.7606, 0.4189], ["Si", 0.1279, 0.3672, 0.3817], ["Si", 0.3837, 0.1193, 0.3762], ["Si", 0.1262, 0.8759, 0.3834], ["Si", 0.3751, 0.6154, 0.3767], ["Si", 0.6234, 0.3755, 0.3781], ["Si", 0.8804, 0.1206, 0.3837], ["Si", 0.6281, 0.8692, 0.3787], ["Si", 0.8822, 0.6219, 0.3769], ["Si", 0.9996, 0.2471, 0.3387], ["Si", 0.2481, 0.9978, 0.3377], ["Si", 0.0039, 0.7542, 0.3371], ["Si", 0.2464, 0.4935, 0.3364], ["Si", 0.5016, 0.2509, 0.3353], ["Si", 0.7533, 0.0, 0.3381], ["Si", 0.4993, 0.7478, 0.3368], ["Si", 0.7503, 0.5001, 0.3366], ["Si", 0.125, 0.125, 0.294], ["Si", 0.375, 0.375, 0.294], ["Si", 0.125, 0.625, 0.294], ["Si", 0.375, 0.875, 0.294], ["Si", 0.625, 0.125, 0.294], ["Si", 0.875, 0.375, 0.294], ["Si", 0.625, 0.625, 0.294], ["Si", 0.875, 0.875, 0.294], ["Si", 0.0, 0.0, 0.252], ["Si", 0.25, 0.25, 0.252], ["Si", 0.0, 0.5, 0.252], ["Si", 0.25, 0.75, 0.252], ["Si", 0.5, 0.0, 0.252], ["Si", 0.75, 0.25, 0.252], ["Si", 0.5, 0.5, 0.252], ["Si", 0.75, 0.75, 0.252], ["Si", 0.125, 0.375, 0.21], ["Si", 0.375, 0.125, 0.21], ["Si", 0.125, 0.875, 0.21], ["Si", 0.375, 0.625, 0.21], ["Si", 0.625, 0.375, 0.21], ["Si", 0.875, 0.125, 0.21], ["Si", 0.625, 0.875, 0.21], ["Si", 0.875, 0.625, 0.21], ["Si", 0.0, 0.25, 0.168], ["Si", 0.25, 0.0, 0.168], ["Si", 0.0, 0.75, 0.168], ["Si", 0.25, 0.5, 0.168], ["Si", 0.5, 0.25, 0.168], ["Si", 0.75, 0.0, 0.168], ["Si", 0.5, 0.75, 0.168], ["Si", 0.75, 0.5, 0.168], ["Si", 0.125, 0.125, 0.126], ["Si", 0.375, 0.375, 0.126], ["Si", 0.125, 0.625, 0.126], ["Si", 0.375, 0.875, 0.126], ["Si", 0.625, 0.125, 0.126], ["Si", 0.875, 0.375, 0.126], ["Si", 0.625, 0.625, 0.126], ["Si", 0.875, 0.875, 0.126], ["Si", 0.9977, 0.0008, 0.0835], ["Si", 0.244, 0.2598, 0.0844], ["Si", 0.9933, 0.5033, 0.0828], ["Si", 0.2487, 0.7538, 0.0835], ["Si", 0.497, 0.9998, 0.0837], ["Si", 0.7514, 0.2532, 0.0832], ["Si", 0.498, 0.5005, 0.0836], ["Si", 0.7454, 0.7549, 0.0824], ["Si", 0.1159, 0.3791, 0.0396], ["Si", 0.3756, 0.1384, 0.0454], ["Si", 0.1248, 0.8804, 0.0406], ["Si", 0.3709, 0.6255, 0.0418], ["Si", 0.629, 0.3824, 0.041], ["Si", 0.875, 0.1262, 0.0406], ["Si", 0.6129, 0.8717, 0.0383], ["Si", 0.8727, 0.6336, 0.0396], ["Si", 0.0243, 0.2236, 0.9973], ["Si", 0.2403, 0.0294, 0.0048], ["Si", 0.0142, 0.7434, 0.9971], ["Si", 0.2177, 0.5323, 0.0011], ["Si", 0.5191, 0.2381, 0.0021], ["Si", 0.72, 0.0253, 0.0024], ["Si", 0.5107, 0.7174, 0.9952], ["Si", 0.7336, 0.5242, 0.9975], ["O", 0.1834, 0.5627, 0.7221], ["O", 0.1202, 0.9952, 0.814], ["O", 0.6186, 0.131, 0.9923], ["Ga", 0.5198, 0.0448, 0.7818], ["Ga", 0.468, 0.7174, 0.5722], ["O", 0.7504, 0.0759, 0.6592], ["O", 0.1255, 0.4633, 0.5485], ["O", 0.5392, 0.7497, 0.5208], ["O", 0.5563, 0.4056, 0.5784], ["Ga", 0.4085, 0.8425, 0.492], ["O", 0.5569, 0.6321, 0.6113], ["O", 0.7641, 0.2914, 0.4629], ["O", 0.3441, 0.7252, 0.68], ["O", 0.2707, 0.4781, 0.9587], ["O", 0.8025, 0.398, 0.7577], ["O", 0.2027, 0.3675, 0.6722], ["O", 0.5046, 0.9289, 0.6881], ["Ga", 0.606, 0.9438, 0.8724], ["Ga", 0.3333, 0.4961, 0.8541], ["O", 0.3133, 0.5357, 0.6129], ["Ga", 0.8426, 0.7686, 0.7477], ["Ga", 0.5519, 0.5558, 0.721], ["O", 0.7586, 0.2334, 0.8071], ["O", 0.5893, 0.9215, 0.8138], ["O", 0.7641, 0.7317, 0.798], ["O", 0.0538, 0.241, 0.854], ["Ga", 0.8305, 0.9534, 0.6257], ["O", 0.6724, 0.2929, 0.6977], ["Nb", 0.6636, 0.2885, 0.7553], ["Ga", 0.3887, 0.4004, 0.9322], ["Ga", 0.1188, 0.1451, 0.7813], ["Ga", 0.5911, 0.7549, 0.7999], ["O", 0.2741, 0.645, 0.8727], ["Ga", 0.7224, 0.4569, 0.5793], ["O", 0.1329, 0.1227, 0.987], ["Ga", 0.6373, 0.2352, 0.849], ["Ga", 0.4248, 0.7095, 0.8962], ["O", 0.9529, 0.4922, 0.8171], ["O", 0.0093, 0.262, 0.7729], ["O", 0.4772, 0.9685, 0.464], ["O", 0.5483, 0.419, 0.7562], ["O", 0.0345, 0.5477, 0.9041], ["O", 0.8706, 0.8678, 0.4329], ["Ga", 0.6177, 0.5359, 0.8705], ["Ga", 0.5129, 0.9297, 0.6306], ["Ga", 0.093, 0.7057, 0.732], ["O", 0.8027, 0.56, 0.6124], ["Ga", 0.8346, 0.731, 0.8518], ["O", 0.7329, 0.6928, 0.4603], ["O", 0.9779, 0.2671, 0.9516], ["O", 0.6973, 0.5827, 0.692], ["O", 0.466, 0.5274, 0.9002], ["Ga", 0.0292, 0.7202, 0.6329], ["O", 0.1215, 0.6414, 0.986], ["O", 0.8995, 0.3097, 0.5359], ["Ga", 0.0179, 0.027, 0.5351], ["Ga", 0.4035, 0.819, 0.7244], ["O", 0.474, 0.2847, 0.9569], ["O", 0.0526, 0.2618, 0.6096], ["O", 0.6419, 0.1836, 0.541], ["Ga", 0.8387, 0.4091, 0.4918], ["Nb", 0.5124, 0.2204, 0.5759], ["O", 0.3382, 0.4613, 0.8009], ["O", 0.3171, 0.6972, 0.5457], ["O", 0.225, 0.0714, 0.8862], ["O", 0.4358, 0.3026, 0.6326], ["O", 0.7511, 0.8534, 0.8831], ["O", 0.8556, 0.3303, 0.8783], ["O", 0.7632, 0.9829, 0.9573], ["Ga", 0.884, 0.4831, 0.9093], ["Ga", 0.2206, 0.9292, 0.7743], ["O", 0.5167, 0.7058, 0.7501], ["O", 0.6178, 0.1058, 0.8805], ["O", 0.4344, 0.4976, 0.6822], ["O", 0.0878, 0.5595, 0.6439], ["O", 0.3078, 0.3485, 0.8831], ["Ga", 0.866, 0.9054, 0.9244], ["O", 0.9846, 0.023, 0.6566], ["O", 0.3745, 0.2454, 0.7278], ["O", 0.9045, 0.3682, 0.6769], ["Ga", 0.7207, 0.6921, 0.6346], ["O", 0.2405, 0.7786, 0.7538], ["O", 0.2453, 0.174, 0.4595], ["O", 0.8777, 0.0447, 0.5719], ["O", 0.7313, 0.5073, 0.5234], ["O", 0.1273, 0.6222, 0.4328], ["O", 0.994, 0.849, 0.7499], ["O", 0.7767, 0.589, 0.8778], ["Ga", 0.4731, 0.48, 0.6226], ["O", 0.3773, 0.2021, 0.5437], ["O", 0.8777, 0.788, 0.6311], ["Nb", 0.3243, 0.2493, 0.6736], ["Ga", 0.2237, 0.2197, 0.8608], ["Ga", 0.1009, 0.0956, 0.6222], ["Ga", 0.6267, 0.6202, 0.494], ["Ga", 0.9564, 0.2032, 0.9011], ["O", 0.3092, 0.7576, 0.4593], ["O", 0.668, 0.8601, 0.622], ["O", 0.4468, 0.8848, 0.8857], ["O", 0.3886, 0.9557, 0.7631], ["O", 0.0996, 0.7934, 0.6797], ["O", 0.3963, 0.8525, 0.5995], ["O", 0.1178, 0.9757, 0.5811], ["O", 0.5959, 0.3918, 0.8468], ["Ga", 0.3142, 0.9521, 0.9146], ["Ga", 0.7845, 0.2471, 0.6591], ["O", 0.1807, 0.8461, 0.9023], ["O", 0.1197, 0.1669, 0.5328], ["O", 0.328, 0.9822, 0.9679], ["O", 0.9563, 0.0301, 0.8959], ["O", 0.6387, 0.0962, 0.7442], ["Ga", 0.0883, 0.9526, 0.869], ["Ga", 0.8382, 0.4952, 0.7112], ["O", 0.5186, 0.0868, 0.6108], ["O", 0.2635, 0.2055, 0.8046], ["O", 0.5182, 0.2093, 0.7991], ["O", 0.4429, 0.7428, 0.9513], ["O", 0.758, 0.293, 0.6051], ["O", 0.7544, 0.8545, 0.7115], ["Ga", 0.3843, 0.3142, 0.7815], ["Ga", 0.7985, 0.1916, 0.5602], ["Ga", 0.1098, 0.6891, 0.8923], ["O", 0.3769, 0.3657, 0.4333], ["O", 0.9647, 0.4747, 0.4647], ["Ga", 0.065, 0.3145, 0.5527], ["O", 0.9604, 0.7926, 0.9523], ["O", 0.5424, 0.6773, 0.8478], ["O", 0.9297, 0.6294, 0.7281], ["O", 0.7912, 0.4681, 0.9555], ["Ga", 0.2079, 0.5871, 0.5699], ["O", 0.0134, 0.9947, 0.48], ["Ga", 0.0463, 0.3944, 0.6472], ["Ga", 0.2428, 0.8552, 0.5697], ["Nb", 0.2683, 0.5763, 0.674], ["O", 0.6263, 0.1235, 0.4308], ["Ga", 0.043, 0.9435, 0.703], ["O", 0.1489, 0.0425, 0.7352], ["Ga", 0.2722, 0.1131, 0.5099], ["Nb", 0.9178, 0.3379, 0.816], ["O", 0.5205, 0.5283, 0.4652], ["O", 0.298, 0.9458, 0.5228], ["Ga", 0.6652, 0.9889, 0.7014], ["O", 0.9932, 0.7853, 0.86], ["O", 0.2455, 0.1127, 0.6523], ["O", 0.1267, 0.7324, 0.5869], ["O", 0.6232, 0.6208, 0.9842]]}, "definitions": "The barrier for holes is the channel's valence edge less the insulator's, and that for electrons is the insulator's conduction edge less the channel's. By our own rule, the glass's valence edge passes over one filled level for every 20 anions, which in oxides usually puts it 0.2 to 0.7 eV under the highest, and with nitrogen can put it further. Its conduction edge passes over up to as many empty levels that are spread over fewer than ten atoms.", "notes_on_the_results": {"why_null": "Most of this design's stacks have no gap, so charge can cross their interfaces and pin the line-up. The mean barriers are left null, as are those of each stack with no gap."}, "run_times": ["r²SCAN and HSE06 on the channel's crystal in our DFT code (8 atoms): 26 s on 16 vCPUs (Intel Xeon).", "melt, quench and vibrations of the glass with PET-MAD, 6 runs (120 atoms): 2,551 to 3,313 s each on 4 vCPUs (AMD EPYC).", "r²SCAN relaxation of the glass in our DFT code, 6 runs (120 atoms): 232 to 789 s each on 16 vCPUs (AMD EPYC, Intel Xeon).", "levels of the glass in our DFT code, once with HSE06 and twice with dielectric-dependent PBE0, 6 runs (120 atoms): 422 to 808 s each on 16 vCPUs (AMD EPYC, Intel Xeon).", "melt and quench of the insulator on the channel with PET-MAD, 10 runs (234 atoms): 780 to 1,515 s each on 16 vCPUs (AMD EPYC, Intel Xeon).", "r²SCAN relaxation of the stack in our DFT code, 10 runs (234 atoms): 126 to 270 s each on 16 vCPUs (AMD EPYC, Intel Xeon)."]}